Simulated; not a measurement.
{"formula": "Zn2NBr", "space_group": "Pna2_1", "property": "electronic permittivity and Born charges", "method": {"name": "HSE06 perturbation theory, with the ions held, on the structure from r²SCAN", "program": "dft", "known_error": "In our tests of HSE06 on 19 crystals without moments, the electronic permittivity was typically 2% from the measured one, and at worst 35% too low."}, "notes": ["The indices and the reflectance, at normal incidence, hold well below the gap and above the vibrations, and the polarisability is by Clausius and Mossotti's relation. A single permittivity is a mean over directions, and the single index and the reflectance follow from the mean electronic permittivity. The principal indices are listed lowest first, and the birefringence is their spread.", "Tensors have x along a and y in the plane of a and b, and a Born tensor is that of the atom at its site's listed position, with a row for each direction of the field. An element's sites are numbered in the structure's order.", "The structure's stability wasn't tested in HSE06.", "The remaining notes are on the crystal's structure and ground state.", "The gap in r²SCAN is typically 20 to 30% too narrow, by our tests."], "values": {"electronic_permittivity": 4.56, "refractive_index": 2.13, "principal_refractive_indices": [2.102, 2.142, 2.16], "birefringence": 0.058, "reflectance_below_the_gap": 0.131, "electronic_polarisability_Å3_per_formula_unit": 9.34, "electronic_permittivity_tensor": [[4.42, 0, 0], [0, 4.59, 0], [0, 0, 4.66]], "born_charges_e": [{"site": "Zn1", "mean": 1.79, "tensor": [[1.54, 0.35, 0.05], [0.31, 1.68, -0.25], [0.08, -0.26, 2.15]]}, {"site": "Zn2", "mean": 2.06, "tensor": [[2.13, 0.01, 0.02], [-0.01, 2.23, 0.06], [0.02, 0.04, 1.81]]}, {"site": "N", "mean": -2.24, "tensor": [[-2.29, -0.13, -0.02], [0.15, -2.22, -0.04], [0.03, 0.05, -2.23]]}, {"site": "Br", "mean": -1.6, "tensor": [[-1.38, -0.11, 0.03], [-0.13, -1.69, -0.03], [0.02, -0.04, -1.73]]}]}, "structure": {"cell": {"a": 6.207, "b": 7.639, "c": 6.087}, "sites": [["Zn", "4a", 0.0076, 0.0118, 0], ["Zn", "4a", 0.1252, 0.6789, 0.2236], ["N", "4a", 0.0726, 0.1275, 0.7384], ["Br", "4a", 0.0845, 0.6156, 0.7423]], "relaxed_in": "r²SCAN", "starting_structure": "a calculated one from the Materials Project"}, "ground_state": {"method": "r²SCAN", "program": "dft", "energy_above_hull_meV_per_atom": 0, "magnetic_order": "none"}, "run_times": {"this_property": ["HSE06 single point (16 atoms, 3×3×3 k-mesh): 18 s on 16 vCPUs (AMD EPYC).", "HSE06 DFPT permittivity and Born charges with their ground state (16 atoms, 3×3×3 k-mesh, further k-points of its own for the field's response): 93 s on 32 vCPUs (AMD EPYC).", "Together these used 54 vCPU-minutes."]}}